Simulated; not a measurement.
{"subject": "Diffusion of one Cr adatom on TiN(111), with a full layer of NH in the places of the next N", "series": ["Adatoms on TiN(111), with a full layer of NH in the places of the next N, in which the adatom changes"], "substrate": "The cell has Ti₄₈H₁₂N₄₈O₁₂ and one adatom, in 10.35 × 10.35 Å at 120°, and is 25.9 Å high. The slab was cut from the bulk crystal, with 7 atomic layers, of which 4 are Ti. The lowest 3 are held at the bulk's places. A held layer of O covers its back. Its lattice constants are r²SCAN+rVV10's. The full, ordered layer is an idealised ending. The clean slab was relaxed in each semilocal method, also from one random shake, which found nothing lower by over 0.02 eV.", "method": {"r²SCAN+rVV10": "Plane-wave PAW in the DFT code, with a cutoff of 570 eV (the middle of a smooth one), 3 × 3 k-points centred on Γ, Gaussian smearing of 0.15 eV extrapolated to zero, and a dipole correction. Spin is collinear, with a free moment. Each site and saddle is converged to 0.03 eV/Å on DFT's own forces, and each saddle's DFT curvature along its path is negative or nearly zero, unless a doubt says otherwise. Forces had an SCF tolerance of 1e-6 eV an atom, which is looser than the default. Each energy had the default, and the program's search for lower electronic states.", "rev-vdW-DF2": "Converged in the same way in the same cell, with a cutoff of 510 eV. Its points began at r²SCAN+rVV10's, and it had no search of its own for other sites or paths.", "RPBE": "Converged in the same way in the same cell, with a cutoff of 510 eV. Its points began at r²SCAN+rVV10's, and it had no search of its own for other sites or paths.", "search": "The learned potential PET-MAD-S v1.6.0 and then PET-OMat-S v1.0.0, corrected to this case's 335 r²SCAN+rVV10 points, proposed the structures. From 6 unlike places it found 30 sites and traced 72 paths between sites. Exchange with the surface's atoms isn't covered. Every energy here is DFT's, but which sites a saddle joins, and the stability of each point in other directions, rest on that corrected potential. Two uncorrected potentials also relaxed starts on and between the surface's caps, and gave no new low site.", "left_out": "The energies have no zero-point or thermal part, and no spin–orbit coupling. The cell is neutral, and the surface has no defects but those named."}, "known_errors": ["Against 87 measured barriers on flat faces, mostly of metals, r²SCAN+rVV10's median error is 26% (0.08 eV), more often too high than too low, which misses our mark of 20%. Between cases that share an adatom or a substrate and differ by over 0.1 eV, it has the right order in 169 of 186 pairs, with a mean error of 47% of the mean difference. The measurements have errors too, and those of different laboratories sometimes differ severalfold. Only 9 of them aren't on metals (Ge(001), Si(001), TiO2(110), graphene), and there the median error is 31% (0.09 eV), or 26% in PBEsol.", "Against 26 measured adsorption energies of metal atoms, nearly all on metals, r²SCAN+rVV10's median error is 26% (0.53 eV; always guessing the measured median gives 15%), and it binds too strongly in 21. That misses our mark of 10%.", "A harder search from other starts, begun on another potential, was made for 19 random cases of this sort (4 slower ones, on the less symmetric faces above all, had not ended, and may do worse). It changed 1 of 18 barriers by over 0.03 eV (+0.12 eV), and 3 more had a value in only one of the searches. Rearranged structures are only met by chance, and it met one over 0.1 eV below the usual search's lowest in 4 of those cases. In one its lowest site was 0.1 eV (3%) lower.", "Thicker or wider slabs of this sort weren't tried with an adatom."], "meanings": "An adsorption energy is from the clean slab and the free atom, and is negative where the atom binds. A barrier for hopping is the highest saddle on the lowest route that was found from the adatom's lowest site to a copy of it, less that site's energy. A structure counts as rearranged, and not as a site, if an atom of the slab has left its place, or if the adatom lies over 2 Å below where it would touch the slab from above (by covalent radii). Hydrogen isn't counted in that height, and at a site the hydrogens may have turned, and one may have left its atom, by up to 4.2 Å.", "doubts": ["Some of these results are doubtful; see the notes after them."], "energies_eV": {"adsorption energy": {"r²SCAN+rVV10": -2.442, "rev-vdW-DF2": -3.074, "RPBE": -2.293}}, "not_found": ["r²SCAN+rVV10 has no barrier for hopping in the easiest direction, as its search ended with no route whose site and highest saddle it had both matched to converged ones."], "agreement_between_methods": ["The adsorption energy spans 0.781 eV among these 3 methods, or 30% of their mean size.", "They agree on the sign of each energy that more than one of them gives."], "sites_and_saddles_in_r²SCAN+rVV10": {"lowest site": {"nearest_neighbours_A": "1 H at 1.68, 1 N at 1.87, 2 N at 1.93, 2 H at 2.37, 2 Ti at 2.73, 1 Ti at 2.86", "height_over_the_clean_slab's_outermost_atom_A": 0.01, "most_displaced_atom_of_the_slab": "H, by 2.77 Å, with its neighbours 1 Cr at 1.68 Å", "adatom's_Bader_charge_e": 1.46, "adatom's_Hirshfeld_moment_muB": 2.45, "cell's_moment_muB": 2.4, "change_in_the_work_function_eV": 0.85, "atoms_around_the_adatom_A": "Cr 0.00 0.00 0.00; H 0.68 0.00 1.53; N -1.59 0.00 -0.99; N 0.93 1.44 -0.89; N 0.93 -1.44 -0.89; H 1.31 1.97 -0.11; H 1.31 -1.97 -0.11; Ti -0.79 1.52 -2.13; Ti -0.79 -1.52 -2.13; Ti 1.88 0.00 -2.15; N 0.12 0.00 -3.33; H -1.61 -2.99 -0.01; H -1.61 2.99 -0.01; H 3.49 0.00 -0.01; N -1.62 3.01 -1.03; N -1.62 -3.01 -1.03; N 3.57 0.00 -1.02; Ti -3.25 0.00 -2.01; Ti 1.83 -3.00 -2.13; Ti 1.83 3.00 -2.13"}}, "clean_surface": {"work_function_eV": {"r²SCAN+rVV10": 2.51, "rev-vdW-DF2": 2.86, "RPBE": 2.53}, "top_layer's_d_band_centre_from_the_Fermi_level_eV": {"r²SCAN+rVV10": {"Ti": 1.07}}}, "free_atom": {"moment_muB": {"r²SCAN+rVV10": 6.0, "rev-vdW-DF2": 6.0, "RPBE": 6.0}}, "notes_on_the_results": {"doubts": ["The search in r²SCAN+rVV10 stopped at its limit of paths or time, with rival routes untraced, so a barrier may be too high.", "At the lowest site one N–H bond has gone from 1.01 to 3.39 Å, with that H 1.68 Å from the adatom. So the adsorption energy includes a partial or whole reaction with the surface, and a hop may break and remake such bonds."]}, "run_times": ["r²SCAN+rVV10 relaxation of a clean slab (120 atoms): 717 s on 16 vCPUs (AMD EPYC).", "search for sites and paths on the learned potential PET-MAD-S v1.6.0 (121 atoms): 2,157 s on 8 vCPUs (Intel Xeon).", "r²SCAN+rVV10 single points that steer the search in the DFT code, 16 runs (121 atoms): 314 to 693 s each on 16 vCPUs (AMD EPYC, AMD EPYC 9755, Intel Xeon).", "search for sites and paths on the learned potential PET-MAD-S v1.6.0, corrected to the DFT points so far (121 atoms): 1,621 s on 16 vCPUs (AMD EPYC).", "search for sites and paths on the learned potential PET-OMat-S v1.0.0, corrected to the DFT points so far (121 atoms): 13,991 s on 8 vCPUs (AMD EPYC).", "r²SCAN+rVV10 points that settle a minimum, and its search for lower states, in the DFT code (121 atoms): 2,086 s on 16 vCPUs (AMD EPYC).", "search for sites and paths on the learned potential PET-OMat-S v1.0.0, corrected to the DFT points so far, 10 runs (121 atoms): 5,040 to 14,711 s each on 16 vCPUs (AMD EPYC).", "r²SCAN+rVV10 points that settle a minimum, and its search for lower states, in the DFT code, 21 runs (121 atoms): 71 to 209 s each on one H100.", "r²SCAN+rVV10 points that settle a saddle, and its search for lower states, in the DFT code, 11 runs (121 atoms): 49 to 400 s each on one H100.", "search for sites between the caps, on the learned potential PET-MAD-S v1.6.0 (121 atoms): 105 s on 16 vCPUs (AMD EPYC).", "search for sites between the caps, on the learned potential PET-OMAD-S v1.0.0 (121 atoms): 71 s on 16 vCPUs (AMD EPYC).", "r²SCAN+rVV10 single points that steer the search in the DFT code, 8 runs (121 atoms): 13 to 28 s each on one H100.", "r²SCAN+rVV10 single point of a clean slab, with the search for lower states, in the DFT code (120 atoms): 526 s on 16 vCPUs (AMD EPYC).", "r²SCAN+rVV10 states of a free atom in the DFT code (1 atoms): 37 s on 8 vCPUs (AMD EPYC).", "rev-vdW-DF2 relaxation of a clean slab, 2 runs (120 atoms): 29 to 290 s each on 16 vCPUs (AMD EPYC).", "rev-vdW-DF2 single point of a clean slab, with the search for lower states, in the DFT code (120 atoms): 359 s on 16 vCPUs (AMD EPYC).", "rev-vdW-DF2 states of a free atom in the DFT code (1 atoms): 26 s on 8 vCPUs (AMD EPYC).", "rev-vdW-DF2 points that settle a minimum, and its search for lower states, in the DFT code (121 atoms): 47 s on one H100.", "RPBE relaxation of a clean slab, 2 runs (120 atoms): 26 to 281 s each on 16 vCPUs (AMD EPYC).", "RPBE single point of a clean slab, with the search for lower states, in the DFT code (120 atoms): 257 s on 16 vCPUs (AMD EPYC).", "RPBE states of a free atom in the DFT code (1 atoms): 25 s on 8 vCPUs (AMD EPYC 9755).", "RPBE points that settle a minimum, and its search for lower states, in the DFT code (121 atoms): 53 s on one H100."]}